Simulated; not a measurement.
{"formula": "Pt6SnSb", "space_group": "P4/mmm", "property": "electric field gradients and quadrupole couplings", "method": {"name": "r²SCAN", "program": "dft", "known_error": "These runs use's own PAW data, which differ from the ground state's."}, "notes": ["The gradients are for atoms at rest. Vzz is the tensor's principal value of largest size. A coupling is the size of eQVzz/h, for the isotope's tabulated quadrupole moment Q (Stone, IAEA, INDC(NDS)-0833, 2021). A site's number counts its element's sites in the structure's order.", "Spin–orbit coupling is left out, which can move the gradients at and beside Pt, Sn and Sb. In our tests it moved some heavy elements' by next to nothing, and Bi's in Bi₂Se₃ by over half."], "caution": "Some of these results are doubtful; see the notes after them.", "structure": {"cell": {"a": 4.042, "c": 8.068}, "sites": [["Pt", "1a", 0, 0, 0], ["Pt", "1b", 0, 0, 0.5], ["Pt", "4i", 0, 0.5, 0.2485], ["Sn", "1c", 0.5, 0.5, 0], ["Sb", "1d", 0.5, 0.5, 0.5]], "relaxed_in": "r²SCAN", "starting_structure": "a calculated one from the Alexandria database"}, "values": {"sites": {"Pt1": {"Vzz_1e21_V_per_m2": -16.5, "asymmetry": 0.0, "Vzz_axis": "along c"}, "Pt2": {"Vzz_1e21_V_per_m2": -20.3, "asymmetry": 0.0, "Vzz_axis": "along c"}, "Pt3": {"Vzz_1e21_V_per_m2": -18.8, "asymmetry": 0.02, "Vzz_axis": "at right angles to c"}, "Sn": {"Vzz_1e21_V_per_m2": -0.89, "asymmetry": 0.0}, "Sb": {"Vzz_1e21_V_per_m2": 2.08, "asymmetry": 0.0, "isotope": "121Sb", "quadrupole_coupling_size_MHz": 27.3, "highest_NQR_line_MHz": 8.2}}}, "ground_state": {"method": "r²SCAN", "program": "dft", "energy_above_hull_meV_per_atom": 81, "magnetic_order": "none"}, "notes_on_the_results": {"notes": ["By Löwdin's projections in the DFT code, Pt1's d orbitals hold 9.09 electrons, and dxy + dx²−y² − (dxz + dyz)/2 − dz² is −0.01, with z along the axis of Vzz; Pt2's d orbitals hold 9.11 electrons, and dxy + dx²−y² − (dxz + dyz)/2 − dz² is −0.02, with z along the axis of Vzz; Pt3's d orbitals hold 9.10 electrons, and dxy + dx²−y² − (dxz + dyz)/2 − dz² is −0.02, with z along the axis of Vzz. These counts move charge from anions to cations, so they compare only between sites with like neighbours, and to about 0.03 electron. A positive imbalance makes Vzz more positive, but uneven p orbitals, which aren't counted, often outweigh it.", "The gradient at Pt1, Pt2 and Pt3 is what is left of large parts that cancel.", "At Sn and Sb, a coarser mesh of k-points may change the gradient by up to a quarter, or by 0.04 × 10²¹ V/m² where it is small.", "We haven't compared a gradient at Pt1, Pt2 and Pt3 with measurement, so the known error doesn't cover it."]}, "run_times": {"this_property": ["r²SCAN single point with electric field gradients (8 atoms, 2,800 k-points): 67 s on 4 vCPUs (Intel Xeon).", "r²SCAN single point with electric field gradients on a coarser k-mesh as a check (8 atoms, 1,440 k-points): 67 s on 4 vCPUs (Intel Xeon).", "r²SCAN single point (8 atoms, 648 k-points): 21 s on 4 vCPUs (AMD EPYC).", "Together these used 10 vCPU-minutes."]}}